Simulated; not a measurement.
{"material": "amorphous SiO₂/largely crystalline HfO₂ with an oxide layer of 50% P and 50% U", "family": "dipole layers between amorphous silica and largely crystalline hafnia", "design": {"dopant": "U", "codopant": "P", "share": 50}, "added_cations_1e14_per_cm2": {"P": 3.63, "U": 3.63}, "method": "Learned potentials made this structure. NEP89 quenched the two films, and PET-MAD relaxed them, and then, with every mass set to 25 u, melted the middle of the stack at 5000 K, held it at 3200 K for 4.5 ps, cooled it to 1400 K in 9 ps and then to 100 K, and relaxed it. r²SCAN at 500 eV (PAW, Γ point, dipole correction) then relaxed it for up to 12 steps, towards 0.12 eV/Å. Atoms tagged 0 stayed where the potentials put them, and those tagged 2 moved as one body. The undoped stacks' and crystalline oxides' values were calculated beforehand in the DFT code, with the same PAW files. A threshold shift is the vacuum step of a blank, which is the same stack with a layer of HfO₂, less this stack's. In trials with P alone, no chain of bonds joined the silica to the hafnia in 3 of 16 cells. The shift of such a cell is that of two separate faces with the oxide between them, and not of a bonded gate stack.", "check_against_measurements": "This method missed its check: for six elements, differences between mean shifts were 0.32 V off, where 0.25 was allowed and predicting no change gives 0.44. That supports a large change's direction, and not its size. The other quantities are unchecked. No measured shift was compared for P. No measured shift was compared for U.", "limits": "There is no silicon channel, gate metal or fixed charge, and the layer was put at the interface by hand. The potentials have no explicit long-range electrostatics. PET-MAD's energies favour large dipoles more than r²SCAN's do, so it probably exaggerates differences between layers. The slab's free faces can set its gap. The melt's height is fixed by an assumed volume for each oxide, which the added thickness mostly repeats.", "note": "This is one small glass. Its step scatters from glass to glass by 0.6 to 1.2 V, depending on the layer, so only the mean of many is a prediction. A state's shares are as the DFT code divides it among the atoms, and another division would give other shares.", "zero_of_the_shifts": "The blank only adds HfO₂ to HfO₂, which should shift nothing, yet its vacuum step lies 0.26 ± 0.05 V from that of the stack with no layer, for an unknown cause. So the zero of these shifts is unsure by about that much, and those from the blank were mostly more negative than the measured ones.", "threshold_shift_of_all_cells_V": {"mean": -0.467, "standard_error": 0.073, "cells": 119, "mean_from_the_stack_with_no_layer": -0.19}, "r2SCAN": {"vacuum_step_hafnia_less_silica_eV": -0.312, "slab_gap_eV": 0.517, "highest_filled_state_shares": {"Si": 0.0, "O": 0.94, "Hf": 0.06, "U": 0.0, "P": 0.0}, "lowest_empty_state_shares": {"Si": 0.0, "O": 0.11, "Hf": 0.0, "U": 0.89, "P": 0.0}, "threshold_shift_V": -1.197, "largest_force_left_eV_per_angstrom": 0.052, "dopants": {"P": {"effective_coordination_number": 3.95, "oxygen_bond_angstrom": 1.534, "share_of_its_oxygens_on_Si": 0.31, "share_of_its_oxygens_on_Hf": 0.38}, "U": {"effective_coordination_number": 3.8, "oxygen_bond_angstrom": 1.967, "share_of_its_oxygens_on_Si": 0.37, "share_of_its_oxygens_on_Hf": 0.21}}, "Si_O_Si_bridges": 41, "oxygens_on_one_Si": 14, "O_O_bonds": 0}, "structure_from_the_learned_potentials": {"cell_angstrom": [10.5, 10.5, 31.0], "elements": "Si O O O O O O Si O Si O O Si O Si Si O O O O O O O Si O Si Si Si O Si O O Si O Si O O O Si Si O O O O O O Si Si O O O O O O Si Si O O O O O Si Si O O O O Si O Si O Si O Hf Hf O Hf Hf Hf O O Hf Hf O O Hf Hf O Hf O O O O O O O Hf O Hf Hf O O O Hf O O O O O O Hf O O Hf O O O Hf O O O Hf O O O Hf O Hf O O O O O O O Hf Hf O Hf Hf O O O O O U O O P O U U P O O O O O O O O P O O P O O O O O U O O O", "tags": "000101010101000101100110101010011100000101101001111000110010110010111110122221212221221211212122211112212211221111111222222112211121212112212111111111111111111111111111111111", "positions_angstrom": [[4.192, 7.309, 6.546], [10.113, 2.678, 7.222], [5.676, 0.878, 5.424], [4.68, 4.338, 12.213], [7.445, 2.252, 6.93], [6.183, 2.228, 12.726], [2.158, 2.069, 6.701], [5.467, 9.612, 11.485], [2.629, 6.923, 6.319], [1.929, 2.159, 12.912], [1.363, 6.406, 8.647], [8.873, 2.852, 11.776], [7.486, 5.762, 8.881], [6.693, 7.176, 8.768], [5.198, 10.013, 6.244], [9.35, 9.125, 10.221], [8.448, 8.192, 6.68], [1.26, 3.474, 13.548], [10.284, 6.074, 10.878], [10.499, 6.681, 6.279], [5.989, 3.708, 5.557], [3.86, 3.361, 9.983], [2.071, 7.105, 11.13], [3.377, 1.341, 7.497], [0.86, 8.694, 12.782], [1.363, 6.176, 7.019], [0.006, 10.085, 12.821], [5.959, 2.256, 6.307], [9.75, 10.303, 11.317], [1.162, 3.162, 7.383], [6.44, 9.789, 7.265], [9.283, 9.878, 13.859], [0.859, 6.986, 10.049], [0.22, 8.452, 9.678], [8.837, 1.728, 7.527], [5.156, 6.067, 6.187], [8.263, 9.516, 9.083], [6.666, 4.734, 7.927], [5.213, 7.354, 9.384], [1.07, 4.797, 14.501], [4.788, 8.552, 5.64], [8.706, 2.583, 15.732], [4.921, 5.864, 10.059], [4.737, 2.256, 7.407], [10.124, 0.318, 16.67], [1.644, 3.34, 8.938], [6.424, 5.077, 6.333], [8.826, 4.17, 15.836], [7.307, 4.791, 15.697], [3.518, 2.199, 13.375], [2.034, 4.734, 15.786], [8.926, 6.031, 8.197], [8.643, 1.626, 9.135], [3.774, 10.405, 6.913], [4.902, 3.076, 13.229], [8.78, 6.423, 11.387], [4.245, 7.67, 8.144], [7.83, 5.786, 5.832], [4.951, 8.538, 10.426], [1.404, 4.589, 6.696], [1.318, 6.132, 13.565], [1.837, 7.393, 12.72], [8.938, 6.659, 6.687], [8.978, 0.225, 6.915], [8.044, 8.006, 15.684], [2.813, 1.052, 8.994], [7.787, 5.515, 10.457], [2.564, 2.433, 9.874], [1.915, 2.137, 11.294], [4.971, 4.325, 10.614], [8.566, 7.987, 11.026], [8.029, 9.513, 7.473], [3.208, 4.914, 19.593], [9.586, 1.511, 25.149], [4.338, 9.345, 24.048], [0.839, 7.906, 25.572], [6.087, 1.51, 25.149], [2.154, 2.222, 17.914], [9.586, 6.761, 25.148], [3.631, 7.408, 18.475], [2.588, 8.228, 23.755], [7.836, 9.348, 24.051], [2.587, 6.758, 25.145], [4.301, 4.225, 21.863], [0.834, 5.465, 25.514], [0.837, 4.094, 24.046], [7.916, 8.297, 20.434], [7.832, 5.467, 25.521], [2.556, 0.628, 21.348], [4.466, 1.674, 21.371], [7.838, 2.66, 25.575], [3.601, 3.472, 17.688], [6.087, 2.98, 23.76], [4.92, 9.871, 17.683], [7.838, 7.909, 25.576], [4.336, 7.906, 25.574], [7.836, 4.097, 24.049], [0.761, 1.574, 21.42], [3.07, 5.532, 17.464], [6.144, 0.605, 21.534], [2.128, 7.296, 20.731], [2.587, 2.978, 23.754], [4.335, 2.657, 25.574], [4.147, 8.159, 20.363], [7.832, 0.218, 25.524], [9.575, 0.258, 23.564], [6.279, 9.956, 19.771], [6.024, 4.432, 19.845], [0.839, 2.656, 25.573], [2.582, 0.254, 23.563], [2.654, 5.504, 21.435], [9.208, 4.768, 17.322], [6.111, 7.402, 20.035], [4.473, 3.259, 19.874], [2.423, 0.41, 17.194], [9.465, 9.772, 19.952], [7.84, 1.561, 21.333], [0.838, 9.344, 24.047], [9.586, 8.232, 23.76], [6.082, 0.257, 23.564], [0.834, 0.215, 25.516], [4.337, 4.095, 24.047], [2.584, 5.503, 23.562], [7.734, 9.539, 21.962], [7.832, 4.352, 21.959], [6.087, 6.758, 25.148], [6.081, 5.506, 23.562], [6.126, 5.656, 21.386], [6.598, 8.801, 12.369], [0.828, 9.569, 21.881], [4.337, 0.215, 25.519], [9.698, 4.462, 19.681], [6.088, 8.231, 23.76], [4.399, 9.596, 21.872], [9.575, 5.507, 23.563], [9.586, 0.591, 21.495], [0.741, 8.591, 20.013], [9.587, 2.982, 23.76], [2.587, 1.508, 25.146], [9.425, 5.444, 21.44], [4.337, 5.464, 25.518], [0.342, 3.044, 17.985], [7.84, 6.81, 21.751], [2.655, 9.715, 19.88], [5.975, 6.229, 14.259], [7.538, 1.917, 11.017], [0.984, 0.836, 13.233], [2.723, 7.297, 16.218], [5.837, 5.119, 15.293], [5.251, 8.731, 14.616], [8.564, 0.424, 15.829], [2.831, 8.982, 17.119], [10.362, 4.479, 18.324], [0.823, 4.716, 21.909], [1.047, 8.625, 18.015], [5.238, 3.812, 14.672], [8.425, 6.449, 12.959], [9.733, 7.204, 20.252], [3.01, 9.774, 14.823], [5.467, 1.604, 18.853], [7.279, 0.306, 17.667], [5.95, 0.228, 18.408], [6.323, 3.462, 10.312], [2.635, 2.012, 19.739], [3.962, 9.087, 13.899], [1.013, 5.459, 18.183], [4.307, 9.961, 12.604], [3.328, 7.797, 13.287], [7.035, 0.252, 14.901], [6.124, 0.381, 10.742], [7.34, 8.035, 14.025], [9.965, 4.792, 14.872], [4.357, 6.736, 21.725], [4.986, 5.505, 16.478]]}, "structure_after_r2SCAN": {"cell_angstrom": [10.5, 10.5, 31.0], "elements": "Si O O O O O O Si O Si O O Si O Si Si O O O O O O O Si O Si Si Si O Si O O Si O Si O O O Si Si O O O O O O Si Si O O O O O O Si Si O O O O O Si Si O O O O Si O Si O Si O Hf Hf O Hf Hf Hf O O Hf Hf O O Hf Hf O Hf O O O O O O O Hf O Hf Hf O O O Hf O O O O O O Hf O O Hf O O O Hf O O O Hf O O O Hf O Hf O O O O O O O Hf Hf O Hf Hf O O O O O U O O P O U U P O O O O O O O O P O O P O O O O O U O O O", "tags": "000101010101000101100110101010011100000101101001111000110010110010111110122221212221221211212122211112212211221111111222222112211121212112212111111111111111111111111111111111", "positions_angstrom": [[4.192, 7.309, 6.546], [10.113, 2.678, 7.222], [5.676, 0.878, 5.424], [4.715, 4.31, 12.193], [7.445, 2.252, 6.93], [6.232, 2.205, 12.702], [2.158, 2.069, 6.701], [5.532, 9.596, 11.49], [2.629, 6.923, 6.319], [1.988, 2.09, 12.893], [1.363, 6.406, 8.647], [8.859, 2.888, 11.72], [7.486, 5.762, 8.881], [6.693, 7.176, 8.768], [5.198, 10.013, 6.244], [9.361, 9.108, 10.211], [8.448, 8.192, 6.68], [1.288, 3.39, 13.506], [10.299, 6.072, 10.88], [10.499, 6.681, 6.279], [5.989, 3.708, 5.557], [3.875, 3.358, 9.956], [2.138, 7.026, 11.07], [3.377, 1.341, 7.497], [0.974, 8.616, 12.699], [1.363, 6.176, 7.019], [0.111, 9.985, 12.8], [5.959, 2.256, 6.307], [9.765, 10.251, 11.347], [1.162, 3.162, 7.383], [6.44, 9.789, 7.265], [9.449, 9.71, 13.893], [0.878, 6.977, 10.048], [0.245, 8.449, 9.689], [8.837, 1.728, 7.527], [5.156, 6.067, 6.187], [8.263, 9.516, 9.083], [6.666, 4.734, 7.927], [5.213, 7.354, 9.384], [1.157, 4.729, 14.446], [4.788, 8.552, 5.64], [8.806, 2.504, 15.522], [4.939, 5.85, 10.045], [4.737, 2.256, 7.407], [10.298, 0.421, 16.608], [1.644, 3.34, 8.938], [6.424, 5.077, 6.333], [8.937, 4.083, 15.749], [7.422, 4.703, 15.635], [3.577, 2.16, 13.354], [2.15, 4.623, 15.691], [8.926, 6.031, 8.197], [8.643, 1.626, 9.135], [3.774, 10.405, 6.913], [4.942, 3.059, 13.212], [8.791, 6.414, 11.367], [4.245, 7.67, 8.144], [7.83, 5.786, 5.832], [4.993, 8.513, 10.455], [1.404, 4.589, 6.696], [1.419, 6.054, 13.501], [1.941, 7.308, 12.662], [8.938, 6.659, 6.687], [8.978, 0.225, 6.915], [8.08, 7.991, 15.715], [2.813, 1.052, 8.994], [7.793, 5.495, 10.455], [2.577, 2.433, 9.863], [1.955, 2.097, 11.28], [4.987, 4.312, 10.593], [8.553, 7.951, 10.952], [8.029, 9.513, 7.473], [3.339, 4.749, 19.479], [9.762, 1.339, 25.049], [4.514, 9.173, 23.948], [1.015, 7.734, 25.472], [6.262, 1.338, 25.049], [2.3, 2.063, 17.803], [9.762, 6.589, 25.048], [3.792, 7.261, 18.38], [2.764, 8.056, 23.655], [8.011, 9.176, 23.951], [2.763, 6.586, 25.045], [4.458, 4.043, 21.742], [1.009, 5.293, 25.414], [1.013, 3.922, 23.946], [8.096, 8.12, 20.339], [8.008, 5.295, 25.421], [2.742, 0.458, 21.244], [4.662, 1.498, 21.234], [8.014, 2.488, 25.475], [3.721, 3.329, 17.542], [6.263, 2.808, 23.66], [5.124, 9.723, 17.58], [8.014, 7.737, 25.476], [4.512, 7.734, 25.474], [8.011, 3.925, 23.949], [0.951, 1.397, 21.323], [3.172, 5.382, 17.4], [6.348, 0.45, 21.458], [2.303, 7.12, 20.632], [2.763, 2.806, 23.654], [4.51, 2.485, 25.474], [4.315, 7.983, 20.325], [8.008, 0.046, 25.424], [9.751, 0.086, 23.464], [6.48, 9.848, 19.662], [6.17, 4.286, 19.726], [1.015, 2.484, 25.473], [2.758, 0.082, 23.463], [2.812, 5.328, 21.346], [9.31, 4.598, 17.254], [6.266, 7.264, 19.961], [4.635, 3.106, 19.772], [2.57, 0.252, 17.096], [9.64, 9.596, 19.852], [8.034, 1.401, 21.248], [1.013, 9.172, 23.947], [9.761, 8.06, 23.66], [6.258, 0.085, 23.464], [1.009, 0.043, 25.416], [4.512, 3.923, 23.946], [2.759, 5.331, 23.462], [7.915, 9.373, 21.854], [7.998, 4.193, 21.847], [6.263, 6.586, 25.048], [6.257, 5.334, 23.462], [6.3, 5.486, 21.293], [6.71, 8.869, 12.377], [1.013, 9.396, 21.769], [4.513, 0.043, 25.419], [9.85, 4.283, 19.593], [6.264, 8.059, 23.66], [4.573, 9.432, 21.766], [9.75, 5.335, 23.463], [9.77, 0.417, 21.402], [0.906, 8.418, 19.932], [9.762, 2.81, 23.66], [2.763, 1.336, 25.046], [9.596, 5.277, 21.358], [4.512, 5.292, 25.418], [0.498, 2.911, 17.855], [8.007, 6.646, 21.65], [2.84, 9.534, 19.751], [6.111, 6.204, 14.265], [7.551, 1.9, 11.015], [1.068, 0.75, 13.202], [2.822, 7.174, 16.15], [5.96, 5.064, 15.275], [5.307, 8.646, 14.568], [8.73, 0.359, 15.784], [3.015, 8.825, 17.115], [10.494, 4.322, 18.234], [0.99, 4.542, 21.809], [1.201, 8.504, 17.924], [5.327, 3.784, 14.633], [8.447, 6.495, 12.945], [9.924, 7.03, 20.185], [3.043, 9.66, 14.768], [5.629, 1.484, 18.687], [7.465, 0.188, 17.562], [6.128, 0.102, 18.318], [6.339, 3.425, 10.298], [2.807, 1.825, 19.609], [4.012, 9.009, 13.854], [1.113, 5.338, 18.078], [4.37, 9.927, 12.6], [3.442, 7.712, 13.195], [7.211, 0.02, 14.828], [6.14, 0.372, 10.72], [7.385, 8.043, 14.05], [10.053, 4.767, 14.805], [4.52, 6.55, 21.652], [5.129, 5.436, 16.467]]}, "run_times": ["melt and quench of 2 cells with the learned potential PET-MAD, 64 runs (174 atoms): 2,369 to 5,615 s each on 4 vCPUs (AMD EPYC, Intel Xeon).", "r²SCAN relaxation, 128 runs (174 atoms): 483 to 8,116 s each on 16 vCPUs (AMD EPYC, Intel Xeon).", "HSE06 single point, 4 runs (174 atoms): 619 to 844 s each on 16 vCPUs (AMD EPYC)."]}